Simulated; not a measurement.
{"formula": "Sr4RhNbO8", "space_group": "Cmmm", "property": "relaxed structure and formation energy", "method": {"name": "r²SCAN", "program": "dft", "known_error": "On oxides and halides in our tests, it missed measured formation enthalpies by 0.07 eV per atom and volumes by 1% on average. Its competing phases and elements may have used any of our builds. Put on one zero, their energies agreed within 0.13 meV per atom in nine of ten, but about one magnetic run in fifty ended in another state."}, "notes": ["A learned potential took the relaxation's first steps, and DFT finished it. No distortion of lower symmetry was looked for, except any that an order of spins or orbitals brings, so the crystal may be unstable against one.", "The hull is built from a list of measured and predicted phases of these elements, in the same method. Most of those were relaxed by a learned potential and then loosely by DFT, which in a few left the potential's cell as it was.", "In our tests the cohesive energies of 22 transition metals missed by 0.4 eV per atom on average, and a compound carries its elements' errors in proportion.", "A label such as Sr1 counts that element's sites, in the structure's order.", "The formation energy is relative to fcc Sr (ferromagnetic in r²SCAN, unlike the real metal; the moments lower that metal by about 8 meV per Sr atom), fcc Rh, bcc Nb and O₂ molecules.", "Our list of phases has no other structure of this formula, so none was compared.", "In our tests on compounds of Rh, Ir, Pd, Pt or Au with oxygen or a halogen, the gap in r²SCAN was typically 30 to 50% narrower than HSE06's, which may itself be too wide."], "structure": {"cell": {"a": 5.567, "b": 12.711, "c": 5.559}, "sites": [["Sr", "4i", 0, 0.3524, 0], ["Sr", "4j", 0, 0.1453, 0.5], ["Rh", "2a", 0, 0, 0], ["Nb", "2c", 0.5, 0, 0.5], ["O", "4i", 0, 0.1641, 0], ["O", "4j", 0, 0.3395, 0.5], ["O", "8o", 0.2527, 0, 0.2535]], "relaxed_in": "r²SCAN", "before_relaxation": {"source": "a guess, made by putting other elements into another crystal's structure, and relaxing or resizing it with learned potentials", "space_group": "Cmmm", "cell": {"a": 5.558, "b": 12.76, "c": 5.545}, "sites": [["Sr", "4i", 0, 0.3521, 0], ["Sr", "4j", 0, 0.1453, 0.5], ["Rh", "2a", 0, 0, 0], ["Nb", "2c", 0.5, 0, 0.5], ["O", "4i", 0, 0.1647, 0], ["O", "4j", 0, 0.3401, 0.5], ["O", "8o", 0.252, 0, 0.2532]]}}, "values": {"formation_energy_eV_per_atom": -2.795, "energy_above_hull_meV_per_atom": 0, "cohesive_energy_eV_per_atom": 5.78, "band_gap_eV": 1.74, "gap_is_direct": false, "least_direct_gap_eV": 1.84, "density_g_per_cm3": 5.69, "volume_Å3_per_atom": 14.05, "magnetic_order": "none", "dimensions_of_bonding": 3, "is_polar": false, "nearest_neighbours_Å": {"Nb–O": 1.94, "Rh–O": 1.99, "Sr–O": 2.39}, "neighbours": {"Sr1": "9 O (1 at 2.39 and 8 at 2.72 to 2.79 Å)", "Sr2": "9 O (1 at 2.47, 4 at 2.70 and 4 at 2.79 Å)", "Rh": "6 O (4 at 1.99 and 2 at 2.09 Å) [RhO₆ octahedron]", "Nb": "6 O (4 at 1.94 and 2 at 2.04 Å) [NbO₆ octahedron]", "O1": "1 Rh at 2.09 Å and 5 Sr (1 at 2.39 and 4 at 2.79 Å)", "O2": "1 Nb at 2.04 Å and 5 Sr (1 at 2.47, 2 at 2.78 and 2 at 2.79 Å)", "O3": "1 Nb at 1.94 Å, 1 Rh at 1.99 Å (Nb–O–Rh 180°) and 4 Sr (2 at 2.70 and 2 at 2.72 Å)"}, "shortest_distances_of_other_pairs_Å": {"Sr–Rh": 3.34, "Sr–Nb": 3.34, "Sr–Sr": 3.69, "Rh–Nb": 3.93}, "lowest_mixture_of_other_formulas": [{"formula": "Sr2RhNbO6", "space_group": "P2_1/c", "share_of_atoms": 0.714, "formation_energy_eV_per_atom": -2.683, "structure_is_from": "our own calculations"}, {"formula": "SrO", "space_group": "Fm-3m", "share_of_atoms": 0.286, "formation_energy_eV_per_atom": -2.976, "structure_is_from": "the Materials Project"}], "energy_above_that_mixture_meV_per_atom": -29}, "notes_on_the_results": {"notes": ["Through its 9 O, Sr1 shares faces with 5 Sr, 2 Rh and 2 Nb, edges with 4 Sr, and corners with 8 Sr and 1 Rh. Through its 9 O, Sr2 shares faces with 5 Sr, 2 Rh and 2 Nb, edges with 4 Sr, and corners with 8 Sr and 1 Nb. Through its 6 O, Rh shares faces with 8 Sr, and corners with 2 Sr and 4 Nb. Through its 6 O, Nb shares faces with 8 Sr, and corners with 2 Sr and 4 Rh.", "The relaxed crystal is itself among the listed phases, one built by analogy with a form of Sr₄CoNbO₈.", "No moments survive from a start with parallel spins.", "The band gap is indirect, from the zone-boundary point k = (0.5, 0.5, 0.5) to the zone-boundary point k = (0, 1, 0). The least direct gap lies at the zone-boundary point k = (0, 1, 0). Here k is in the reciprocal axes of the conventional cell."]}, "run_times": {"relaxation_and_ground_state": ["The learned potential PET-MAD, first guess at the structure, which DFT may not use (14 atoms): 13 s on 4 vCPUs (Intel Xeon).", "r²SCAN single point, 2 runs (14 atoms): 11 s (48 k-points, spin-polarised) and 16 s (200 k-points) on 4 vCPUs (AMD EPYC).", "r²SCAN relaxation (14 atoms, 48 k-points, 5 steps): 10 s on 4 vCPUs (AMD EPYC).", "r²SCAN single point with band energies, 2 runs (14 atoms, 48 k-points): 12 s (bands at 9 k-points) and 16 s (bands at 59 k-points) on 4 vCPUs (AMD EPYC).", "Together these used 5.2 vCPU-minutes."]}}